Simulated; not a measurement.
{"formula": "Rb2KNi2F7", "space_group": "I4/mmm", "property": "lattice thermal conductivity", "of": {"temperature_K": 300}, "method": {"name": "the phonons' Boltzmann equation with three-phonon, four-phonon and isotope scattering but none by spins, and wave-like tunnelling between branches, on forces from r²SCAN+U", "program": "The DFT code, phono3py 4.13 and FourPhonon 1.3, with our own scripts for the force constants", "known_error": "In our test of r²SCAN near 300 K on 44 crystals that are bonded in three dimensions, it lay typically 13% above single crystals' measured values and 50% above polycrystals', and one in ten was off by a factor of 2. None of those was a metal or a magnet, or held hydrogen."}, "notes": ["The crystal is taken as perfectly ordered, and any mixing of its elements on one kind of site, as in a solid solution, would usually lower the conductivity, and greatly if their masses differ widely.", "The conductivity is a mean over directions, for the perfect lattice as it is at 0 K, whether or not that survives to this temperature.", "The force constants were fitted to the forces in 40 randomly displaced supercells, with Born charges found by perturbation theory with PBEsol+U, on the crystal as relaxed in that, with a U of 6.2 eV on Ni.", "The strongest bonds set the cubic forces' share, which says little of a loosely held atom.", "The carriers' medians are weighted by the heat that each mode carries, and that of the free path needn't be the product of the other two. These medians follow whichever modes still carry the heat, so more scattering can raise them.", "The carriers' speed along a direction is only its part that way, and the figures that name no direction are of the mean.", "Branches are counted from the lowest at each wavevector.", "The phonons' mesh has 726 wavevectors, and a listed mode's share of the heat is that of all its equivalent wavevectors together. The modes nearest Γ also stand for the longer waves that the mesh misses, so their shares, and those of the lowest frequencies, depend on the mesh.", "Tunnelling between branches is in the conductivity, and is left out of the shares of the heat and of the medians.", "An element's sites are numbered in the order in which the structure lists them.", "The heat capacity and the diffusivity too are the vibrations' alone.", "Wavevectors q are in the reciprocal axes of the conventional cell.", "The remaining notes are on the crystal's structure and ground state.", "In our tests on five chlorides and bromides, the gap in r²SCAN with a U was up to 1.5 eV too narrow. We have tested no fluoride, whose gap may be several eV too narrow.", "r²SCAN+U can choose the wrong magnetic order, or give one to a crystal that really has none."], "structure": {"cell": {"a": 4.057, "c": 21.719}, "sites": [["Rb", "4e", 0, 0, 0.184], ["K", "2a", 0, 0, 0], ["Ni", "4e", 0, 0, 0.4075], ["F", "2b", 0, 0, 0.5], ["F", "4e", 0, 0, 0.3154], ["F", "8g", 0, 0.5, 0.0908]], "relaxed_in": "r²SCAN+U (U = 2.4 eV on Ni)", "starting_structure": "a calculated one from the Alexandria database"}, "values": {"conductivity_W_per_m_K": 2.6, "conductivity_by_axis_W_per_m_K": {"a": 3.1, "b": 3.1, "c": 1.5}, "isotopically_pure_conductivity_W_per_m_K": 2.6, "conductivity_in_100_nm_grains_W_per_m_K": 2.0, "conductivity_by_axis_within_one_100_nm_grain_W_per_m_K": {"a": 2.6, "b": 2.6, "c": 0.94}, "frequency_below_which_heat_is_carried_in_100_nm_grains_cm-1": {"50%": 66, "90%": 257}, "percent_of_heat_by_the_lowest_three_branches_in_100_nm_grains": 57, "lattice_thermal_diffusivity_mm2_per_s": 1.0, "isochoric_heat_capacity_MJ_per_m3_K": 2.5, "heat_carriers": {"median_free_path_nm": 14, "median_speed_km_per_s": 2.4, "median_lifetime_ps": 5.7, "percent_of_heat_capacity_that_carries_half_the_heat": 0.87}, "heat_carriers_along_the_best_direction": {"median_speed_km_per_s": 1.9, "median_lifetime_ps": 4.6, "percent_of_heat_capacity_that_carries_half_the_heat": 0.78}, "heat_carriers_along_the_worst_direction": {"median_speed_km_per_s": 1.8, "median_lifetime_ps": 17, "percent_of_heat_capacity_that_carries_half_the_heat": 0.06}, "frequency_below_which_heat_is_carried_cm-1": {"50%": 52, "90%": 226}, "percent_of_heat_by_frequency_cm-1": {"0 to 50": 48, "50 to 100": 27, "100 to 150": 8, "150 to 200": 6, "200 to 250": 3, "250 to 300": 3, "300 to 350": 1, "over 350": 4}, "percent_of_heat_by_branch": {"1": 26, "2": 20, "3": 20, "4": 4, "5": 4, "6": 2, "7 to 36": 24}, "modes_that_carry_the_most_heat": [{"branch": 3, "at": "q = (1/11, 0, 1/3)", "equivalent_wavevectors": 8, "frequency_cm-1": 42, "speed_km_per_s": 4.5, "lifetime_ps": 17, "percent_of_heat": 6.3}, {"branch": 3, "at": "q = (1/11, 0, 0)", "equivalent_wavevectors": 4, "frequency_cm-1": 38, "speed_km_per_s": 4.9, "lifetime_ps": 17, "percent_of_heat": 4.6}, {"branch": 1, "at": "q = (1/11, 0, 0)", "equivalent_wavevectors": 4, "frequency_cm-1": 16, "speed_km_per_s": 2.4, "lifetime_ps": 50, "percent_of_heat": 3.4}, {"branch": 2, "at": "q = (1/11, 0, 1/3)", "equivalent_wavevectors": 8, "frequency_cm-1": 25, "speed_km_per_s": 2.9, "lifetime_ps": 17, "percent_of_heat": 2.7}, {"branch": 2, "at": "q = (0, 0, 1/3)", "equivalent_wavevectors": 2, "frequency_cm-1": 10, "speed_km_per_s": 1.8, "lifetime_ps": 210, "percent_of_heat": 2.4}, {"branch": 1, "at": "q = (0, 0, 1/3)", "equivalent_wavevectors": 2, "frequency_cm-1": 10, "speed_km_per_s": 1.8, "lifetime_ps": 210, "percent_of_heat": 2.4}, {"branch": 1, "at": "q = (1/11, 0, 1/3)", "equivalent_wavevectors": 8, "frequency_cm-1": 24, "speed_km_per_s": 2.7, "lifetime_ps": 17, "percent_of_heat": 2.3}, {"branch": 3, "at": "q = (1/11, 1/11, 1/3)", "equivalent_wavevectors": 8, "frequency_cm-1": 54, "speed_km_per_s": 4.3, "lifetime_ps": 6.6, "percent_of_heat": 2.0}], "heat_capacity_weighted_anharmonic_linewidth_percent_of_frequency": 3.8, "cubic_forces_at_classical_thermal_displacements_percent_of_harmonic": 24, "four_phonon_percent_of_heat_carrying_phonons_scattering": 10, "tunnelling_percent_of_conductivity": 12}, "ground_state": {"method": "r²SCAN+U", "program": "dft", "energy_above_hull_meV_per_atom": 0, "magnetic_order": "antiferromagnetic"}, "notes_on_the_results": {"notes": ["The forces are those of the antiferromagnetic state that was calculated, at 0 K. Its spins then have less symmetry than the crystal, so the fit averages the force constants over their domains, and misses the harmonic forces by 0.5%. Heat that the spins carry is left out, and so is their scattering of phonons. That scattering would lower the lattice's part, above all where the spins are disordered. In our test at 300 K, MnF₂, MnO and MnTe, and NiO and Fe₂O₃ with a U, came out at 0.7 to 1.4 times their measured conductivities, but Cr₂O₃ at 3.4 times.", "The conductivity would be 12% higher without four-phonon scattering, and 1% lower in the relaxation-time approximation.", "Our own correction for the longest sound waves, which phono3py's mesh samples poorly, gives 11% of the conductivity.", "The grains' walls are taken to scatter every phonon. The conductivity in grains includes 0.30 W/(m K) of tunnelling, which was calculated again with the walls' scattering added to the modes' widths. The values by axis within one grain include tunnelling.", "Tunnelling isn't calculated again for the mean values without four-phonon scattering and with one isotope of each element, but is held at 0.30 W/(m K).", "By the fitted force constants, the lowest optical mode at Γ is 54 cm⁻¹, moving the atoms mostly perpendicular to c, with 61% of its kinetic energy on Rb, 22% on F (12% on F3) and 17% on Ni; and the lowest mode of the waves that double the cell, at the zone-boundary point q = (0, 0, 1), is 22 cm⁻¹, moving the atoms mostly perpendicular to c, with 32% of its kinetic energy on Rb, 30% on F (18% on F3), 28% on Ni and 10% on K. Under 40 cm⁻¹ the fit can be off by tens of cm⁻¹, and can hide a weak instability. A mode can be low because its atoms are heavy, so these shares needn't show which atom is held most loosely.", "A separate calculation of its harmonic spectrum, by frozen waves, found no imaginary mode at its own wavevectors."]}, "run_times": {"this_property": ["Drawing of randomly displaced supercells: 1 s on 4 vCPUs (Intel Xeon).", "r²SCAN+U single point, 44 runs (spin-polarised): from 9 s (72 atoms, 2 k-points) to 2.4 min (120 atoms, 6 k-points) on 16 vCPUs, summing to 38 min.", "PBEsol+U single point (24 atoms, 32 k-points, spin-polarised): 13 s on 4 vCPUs (Intel Xeon).", "PBEsol+U single point (24 atoms, 128 k-points, spin-polarised): 22 s on 16 vCPUs (Intel Xeon).", "PBEsol+U relaxation (24 atoms, 32 k-points, spin-polarised, 4 steps): 14 s on 16 vCPUs (Intel Xeon).", "PBEsol+U single point with band energies, 3 runs (24 atoms, 128 k-points, spin-polarised): from 18 s (bands at 17 k-points) to 37 s (bands at 50 k-points) on 16 vCPUs (Intel Xeon), summing to 78 s.", "PBEsol+U DFPT permittivity and Born charges with their ground state (24 atoms, 32 k-points, further k-points of its own for the field's response, spin-polarised): 52 s on 16 vCPUs (Intel Xeon).", "phono3py and FourPhonon, phonon Boltzmann transport with three-phonon scattering and randomly sampled four-phonon processes, after a fit of force constants to given forces (12 atoms, 726 three-phonon q-points): 3.7 min on 16 vCPUs (Intel Xeon).", "Together these used 12 vCPU-hours."]}}